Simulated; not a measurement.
{"formula": "Pd4CuAu", "space_group": "P4/mmm", "property": "optical response and colour of a metal", "method": {"name": "r²SCAN", "program": "dft", "known_error": "In our tests on 21 metals, its reflectance near 633 nm missed the measured one by 4 percentage points in the median, but by 19 to 28 in copper, TiN and AuAl₂, and in an earlier test by 38 in VN."}, "notes": ["The spectrum is that of independent particles, without local fields or spin–orbit coupling. The free electrons' damping isn't calculated, but taken as 0.1 eV. The transitions between bands are smeared by 0.1 eV, and their lifetimes, which would smooth peaks and dips, are left out.", "A reflectance is a flat surface's at normal incidence, and the colour is that of its mirror reflection in daylight. They and ε are means over polarisations. The film is free-standing and has that mean ε, and the sunlight is AM1.5G. The sphere is far smaller than the wavelength, and a value for a range is a mean over photon energy.", "The lowest plasmon is taken as the first energy at which ε₁ rises through zero with an ε₂ under 2, or under 5 if that zero is sharp."], "structure": {"cell": {"a": 2.775, "c": 11.525}, "sites": [["Pd", "2g", 0, 0, 0.3198], ["Pd", "2h", 0.5, 0.5, 0.1486], ["Cu", "1a", 0, 0, 0], ["Au", "1d", 0.5, 0.5, 0.5]], "relaxed_in": "r²SCAN", "starting_structure": "a calculated one from the Alexandria database"}, "values": {"unscreened_plasma_energy_of_free_electrons_eV": 5.89, "least_unscreened_plasma_energy_over_polarisations_eV": 5.42, "polarisation_of_plasmon_and_onset": "across c", "lowest_plasmon_eV": null, "interband_onset_eV": null, "reflectance_percent": {"450 nm": 57, "550 nm": 64, "633 nm": 67, "650 nm": 68}, "permittivity_at_633_nm": {"ε1": -12, "ε2": 17}, "interband_ε2": {"0.5 eV": 69, "0.75 eV": 53, "1 eV": 38, "1.25 eV": 30, "1.5 eV": 24, "2 eV": 17, "3 eV": 10, "5 eV": 5.4}, "plasmonic_quality_−ε1/ε2_at_633_nm": 0.67, "colour_CIELAB": {"L*": 84, "a*": 0, "b*": 6, "C*": 6}, "sunlight_absorbed_by_an_opaque_piece_percent": 30, "daylight_through_a_10_nm_film_percent": 26, "width_of_hyperbolic_range_eV": 0.0, "absorption_of_a_small_sphere_in_water_um2_per_um3": {"400 to 700 nm": 19, "700 to 1350 nm": 3.9}, "mean_interband_ε2_from_800_to_2500_nm": 41}, "ground_state": {"method": "r²SCAN", "program": "dft", "energy_above_hull_meV_per_atom": 13, "magnetic_order": "none"}, "notes_on_the_results": {"notes": ["The free electrons' plasma energy is 5.89 eV (6.1 across c and 5.4 along c). The plasmon is given for light polarised across c, where the crystal conducts best. That polarisation's ε₁ first rises through zero at 7.43 eV, but with an ε₂ of 2.3 that is too damped to count as a plasmon. With such a loss a zero counts only if its width is under a fifth of its energy, and this one's width is 3.17 eV. That polarisation has no plasmon up to 24 eV.", "For light polarised across c, the ε₂ of the transitions between bands is already over 1 at 0.3 eV, the lowest energy that is looked at, so no onset is given.", "At 633 nm, depending on the polarisation, it reflects 68% across c and 65% along c, a contrast of 3 points.", "The absorption of a small sphere of it in water has no strong, clear peak between 0.5 and 5 eV, but rises to 90 μm² per μm³ by 5 eV. The sphere's plasmon needs ε₁ near −3.5 and a small ε₂.", "From 7.19 eV to 7.42 eV, ε₁ is negative for one polarisation and positive for another. But to count as hyperbolic it has to be larger in size than ε₂ in both, and no such range is 0.05 eV wide. Within that stretch it comes nearest at 7.29 eV, where ε is −0.17 + 2.5i across c and 0.18 + 2.4i along c."]}, "run_times": {"this_property": ["r²SCAN single point with independent-particle optics (6 atoms, 676 k-points, 338-point k-mesh for the optics, 106 bands, k·p interpolation between the k-points): 91 s on 4 vCPUs (AMD EPYC)."]}}